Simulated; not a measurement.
{"formula": "V4AlC3", "space_group": "P6_3/mmc", "property": "orbital make-up of the electronic states", "method": {"name": "r²SCAN, with Löwdin's projections of the states", "program": "our DFT code", "known_error": "In our tests on 61 crystals, our DFT code and VASP agreed within 0.05 eV on a centre and 1 point on a share nine times in ten, but another choice of orbitals often changes a share by 10 to 60% of itself, and typically moves a centre by 0.1 eV, or by 0.3 for an early metal's d and 0.7 for a metal's p."}, "notes": ["Our DFT code projects the states on free atoms' orbitals, made orthogonal by Löwdin's method, and our own script averages over energy, so counts and shares are approximate.", "A shell's centre is the mean energy of the middle 80% of its filled states, over all its element's atoms, and its marks are the means around their 10% and 90% points. Its count includes its share of the bonds, so a formally empty shell has one too.", "Energies are from the Fermi level, and states are counted down to −17 eV. A shell may have gaps between its marks, so its centre is a mean and needn't be a level. Weight in a distant band can pull a mark far out, and the centre too.", "Densities of states are of both spins, and are converged to about 5%, except beside narrow peaks and in dips. Those at the Fermi level are averaged over about 0.1 eV, so beside a steep edge they take in its tail.", "The rest of the states lies in shells that aren't named, such as most elements' outer s, or in no orbital, as between the atoms. Most metals' empty p shells aren't projected on, so their neighbours' counts and shares take in part of that weight."], "values": {"filled_shells": {"V 3d": {"electrons_per_atom": 3.9, "centre_eV": -3.25, "lower_mark_eV": -7.6, "upper_mark_eV": -0.6}, "Al 3p": {"electrons_per_atom": 2.3, "centre_eV": -3.58, "lower_mark_eV": -7.5, "upper_mark_eV": -1.6}, "C 2p": {"electrons_per_atom": 3.3, "centre_eV": -4.72, "lower_mark_eV": -6.5, "upper_mark_eV": -2.7}}, "states_at_the_fermi_level_per_eV_per_atom": 0.39, "mean_states_per_eV_per_atom_in_ranges_from_the_fermi_level": {"−1.5 to 0 eV": 0.38, "−0.3 to 0 eV": 0.34, "0 to 0.3 eV": 0.47, "0 to 1.5 eV": 0.89}, "shares_at_the_fermi_level_percent": {"V 3d": 93, "C 2p": 3, "Al 3p": 2, "the rest": 2}, "states_at_the_fermi_level_per_eV_per_atom_of_its_element": {"V 3d": 0.73, "Al 3p": 0.072, "C 2p": 0.028}}, "structure": {"cell": {"a": 2.907, "c": 22.715}, "sites": [["V", "4e", 0, 0, 0.1545], ["V", "4f", "1/3", "2/3", 0.0543], ["Al", "2c", "1/3", "2/3", 0.25], ["C", "2a", 0, 0, 0], ["C", "4f", "1/3", "2/3", 0.6078]], "relaxed_in": "r²SCAN", "starting_structure": "a calculated one from the Materials Project"}, "ground_state": {"method": "r²SCAN", "program": "our DFT code", "energy_above_hull_meV_per_atom": 13, "magnetic_order": "none"}, "notes_on_the_results": {"notes": ["Within 1.5 eV of the Fermi level the density of states, per eV and atom and averaged over about 0.1 eV, is highest (1.35) at +1.05 eV. Within 1.5 eV of the Fermi level it is lowest (0.16) at −0.40 eV."]}, "run_times": {"this_property": ["Our DFT code, r²SCAN single point with density of states (16 atoms, 588 k-points, 2,028-point k-mesh for the density of states): 13 s on 16 vCPUs (AMD EPYC)."]}}